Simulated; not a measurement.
{"formula": "AgCoO2", "space_group": "P6_3/mmc", "property": "Seebeck coefficient against doping and temperature", "of": {"carriers": "holes"}, "method": {"name": "Boltzmann equation at a constant relaxation time, on r²SCAN+U's bands with spin–orbit coupling", "program": "The DFT code and BoltzTraP2 26.3.1", "known_error": "In our only tests with gaps over 1 eV in r²SCAN, on three oxides and TiCoSb, whose gaps reach 2.2 eV, it fell short of all 14 measured coefficients, typically by a third. Our checks add no k-points between the lines that a note describes, so a value can occasionally be off by several times what they show, above all where many bands cross near an edge, as in a supercell."}, "notes": ["Each mass is that of one parabolic band with as many holes and the same conductivity or Seebeck coefficient.", "The values without an axis are for grains of all orientations side by side.", "While one sign of carrier conducts, the coefficient depends on how the relaxation time changes with energy, and not on its length. The second set of values has scattering in proportion to the density of states, which in doped crystals missed measurements by more, nearly always falling short, and sometimes had the wrong sign.", "Doping only moves the Fermi level in the static crystal's bands, which is crude at 10²¹ per cm³. Phonon drag and polarons are left out, and whether the crystal can be so doped or so heated isn't calculated.", "The remaining notes are on the crystal's structure and ground state.", "r²SCAN+U puts Cu's and Ag's filled d levels too high, so such a compound's gap is typically 0.8 to 1.5 eV too narrow, and can close."], "caution": "Some of these results are doubtful; see the notes after them.", "structure": {"cell": {"a": 2.867, "c": 12.254}, "sites": [["Ag", "2c", "1/3", "2/3", 0.25], ["Co", "2a", 0, 0, 0], ["O", "4f", "1/3", "2/3", 0.0784]], "relaxed_in": "r²SCAN+U (U = 2.3 eV on Co)", "starting_structure": "a calculated one from the Materials Project"}, "values": {"net_doping_per_cm3": [1e+18, 1e+19, 1e+20, 1e+21], "seebeck_coefficient_microvolt_per_K": {"300 K": [827, 629, 430, 232], "600 K": [878, 679, 481, 281], "900 K": [896, 702, 504, 304]}, "seebeck_coefficient_with_scattering_by_density_of_states_microvolt_per_K": {"300 K": [837, 639, 441, 244], "600 K": [903, 705, 506, 307], "900 K": [907, 733, 534, 335]}, "seebeck_coefficient_by_axis_microvolt_per_K": {"a": {"300 K": [832, 634, 435, 238], "600 K": [889, 691, 492, 293], "900 K": [909, 714, 516, 316]}, "c": {"300 K": [816, 618, 420, 219], "600 K": [847, 648, 449, 248], "900 K": [852, 662, 463, 262]}}, "conductivity_over_relaxation_time_1e18_per_ohm_m_s": {"300 K": [0.0077, 0.077, 0.78, 7.9], "600 K": [0.0084, 0.084, 0.84, 8.5], "900 K": [0.0088, 0.087, 0.87, 8.8]}, "conductivity_over_relaxation_time_by_axis_1e18_per_ohm_m_s": {"a": {"300 K": [0.0079, 0.079, 0.79, 8.0], "600 K": [0.0092, 0.092, 0.92, 9.4], "900 K": [0.01, 0.1, 1.0, 10]}, "c": {"300 K": [0.0075, 0.075, 0.75, 7.5], "600 K": [0.0069, 0.069, 0.69, 6.8], "900 K": [0.0061, 0.061, 0.6, 5.9]}}, "undoped_seebeck_coefficient_microvolt_per_K": {"900 K": -637}, "undoped_seebeck_coefficient_with_scattering_by_density_of_states_microvolt_per_K": {"900 K": -924}, "undoped_seebeck_coefficient_by_axis_microvolt_per_K": {"a": {"900 K": -561}, "c": {"900 K": -785}}, "undoped_conductivity_over_relaxation_time_1e18_per_ohm_m_s": {"900 K": 0.001}, "undoped_conductivity_over_relaxation_time_by_axis_1e18_per_ohm_m_s": {"a": {"900 K": 0.001}, "c": {"900 K": 0.001}}, "undoped_carriers_of_each_sign_per_cm3": {"900 K": 2.2e+16}, "fermi_level_below_the_valence_band_top_eV": {"300 K": [-0.19, -0.13, -0.07, -0.01], "600 K": [-0.42, -0.3, -0.18, -0.05], "900 K": [-0.66, -0.48, -0.3, -0.11]}, "conductivity_mass_in_electron_masses": {"300 K": [3.6, 3.6, 3.6, 3.6], "600 K": [3.4, 3.4, 3.3, 3.3], "900 K": [3.2, 3.2, 3.2, 3.2]}, "seebeck_mass_in_electron_masses": {"300 K": [13, 13, 13, 13], "600 K": [9.8, 9.8, 9.8, 9.4], "900 K": [7.8, 7.8, 7.8, 7.5]}, "highest_power_factor_over_relaxation_time_1e10_W_per_m_K2_s": {"300 K": 42, "600 K": 67, "900 K": 81}, "doping_at_that_power_factor_per_cm3": {"300 K": 1e+21, "600 K": 1e+21, "900 K": 1e+21}, "seebeck_coefficient_at_that_power_factor_microvolt_per_K": {"300 K": 232, "600 K": 281, "900 K": 304}, "gap_of_these_bands_eV": 1.73}, "ground_state": {"method": "r²SCAN+U", "program": "dft", "energy_above_hull_meV_per_atom": 0, "magnetic_order": "none"}, "notes_on_the_results": {"notes": ["Those differ slightly, which adds to the error of any difference between the runs, and can by itself fail a check.", "The bands have a gap of 1.73 eV, against a gap of 1.74 eV without spin–orbit coupling.", "The sums count the calculated bands' states within 1.2 eV of the band edges, with BoltzTraP2's limit on the Fermi function's argument (fd._FD_XMAX) set to 60. For the second set, our script finds the mean squared velocity at each energy in bins of 0.005 meV, on up to eight randomly shifted k-meshes.", "BoltzTraP2 interpolated the bands from 483 k-points that symmetry leaves distinct, and misses further points near the edges by about 1 meV. The crystal's lattice planes lie up to 12.3 Å apart, so each k-point near a band edge was put on a line of 12 across the zone, at right angles to those planes. As a check, the sums were repeated with lines of half as many, and with a Fourier series that is smoother from one line to the next, each time with other random shifts. That changes the given tables of Seebeck coefficients and conductivities by 5% or less, with a coefficient's size taken as at least 86 μV/K and at most 500.", "At 900 K and light doping, the undoped crystal's own electrons and holes shrink the second set's values. Those values then hang on the gap.", "The undoped values hang on the gap, and the coefficient above all on the assumption that electrons and holes have the same relaxation time. At 900 K they hold only for a perfect crystal, since a real one's defects can outnumber so few carriers. At 300 and 600 K so few carriers cross the gap that they aren't given.", "The highest power factor is sought among the dopings of 10¹⁷ to 10²¹ per cm³ that give the coefficient the carriers' own sign, and leave the Fermi level within 0.5 eV of the gap. At 300, 600 and 900 K it is still rising at one of those limits."]}, "run_times": {"this_property": ["r²SCAN+U+SOC single point with band energies, 3 runs (8 atoms, 128 k-points): from 8 s (bands at 42 k-points) to 15 s (bands at 177 k-points) on 16 vCPUs (AMD EPYC), summing to 31 s.", "r²SCAN+U+SOC single point with band energies, 2 runs (8 atoms, 128 k-points, bands at 128 k-points): 3.5 to 3.7 min each on 4 vCPUs (Intel Xeon).", "BoltzTraP2, band interpolation and Boltzmann transport, 3 runs (8 atoms, 9 bands): from 15 s to 21 s (both of those: 483 irreducible k-points) on 4 vCPUs (AMD EPYC), summing to 56 s.", "Together these used 41 vCPU-minutes."]}}